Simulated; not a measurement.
{"material": "monolayer BiOBr on Pd(111)", "family": "contacts to monolayer semiconductors", "design": {"channel": "BiOBr", "contact": "Pd", "face": null}, "system": "monolayer BiOBr on Pd(111)", "channel": "BiOBr", "contact": "Pd", "contact_structure": "fcc", "contact_face": "(111)", "method": "One unstrained sheet on a slab of the contact, relaxed in r²SCAN+rVV10 by our DFT code, with 0.1 eV of Gaussian smearing, from a structure that the learned potential PET-MAD had chosen and relaxed. The Fermi level and the electrostatic potential are from r²SCAN+rVV10 single points in our DFT code. The work of separation is from r²SCAN+rVV10 single points on the whole and its two parts, in our DFT code. The free sheet's HSE06 band edges, from our DFT code, with spin–orbit shifts from HSE06 runs with and without the coupling in our DFT code, are placed by the electrostatic potential at the sheet's innermost atoms. The values are the cells' weighted mean. The check against measurements used spin–orbit shifts from r²SCAN+rVV10 in VASP, and wasn't repeated with the shifts that are used here.", "check_against_measurements": {"summary": "Against published spectra of 18 monolayers on clean conductors (such as those of Bruix et al.), hole barriers were 0.20 eV off (root mean square, and 0.64 at worst), and the change from one channel to another 0.13 eV off, while three monolayer transistors' electron barriers (Xing et al. and Liu et al.) were 0.16 to 0.63 eV under the calculated ones. The change from one contact to another is much less sure: in those spectra it was 0.23 eV off, no better than predicting no change (0.20), and in devices, mostly of thicker flakes that were calculated as one sheet, it was 0.34 eV off against 0.42, a gain that rests on one laboratory's series, with only 5 of 14 large calculated changes measured at half their size or more. One more measured contact gave no result, as its relaxation didn't settle. A later comparison, with one spectrum each of MoSSe, WSSe, PtTe₂, phosphorene, arsenene and PbI₂ (such as that of Sakano et al.), was worse: their hole barriers were 0.38 eV off (0.73 for phosphorene), and a change of channel 0.41 eV, against 0.73 for predicting none. Beyond those, only the dichalcogenides of Mo and W, PtSe₂, InSe and GaSe were compared. The other properties, the metallic compounds and most of the other contacts weren't.", "properties": {"electron barrier": {"bar": "missed, with an error of 0.23 eV in a change of contact in spectra, against 0.20 for predicting no change, though it met the bar in devices and, over all the spectra, for a change of channel", "least_change_taken_as_resolved": "0.45 eV"}, "hole barrier": {"bar": "missed, with an error of 0.23 eV in a change of contact in spectra, against 0.20 for predicting no change, though it met the bar in devices and, over all the spectra, for a change of channel", "least_change_taken_as_resolved": "0.45 eV"}}, "failed": {"a barrier's change between two contacts, against spectra": "an error in a change of 0.23 eV, against a bar of 0.40 and 0.20 for predicting no change, though it beat that against devices"}}, "limits": "This is an ideal, clean and static contact to an undoped sheet, unlike a metal that is evaporated straight onto one. The free sheet's edges are moved rigidly, which leaves out the contact's screening of the gap and the mixing of their states. Barriers read from transistors can be far lower. Only pure Fe, Co and Ni have spin, and no charge density wave is looked for, though a contact's free top layer can relax into one. The sheet can shift one thin slab's work function by up to about 0.3 eV.", "caution": "Some of these results are doubtful; see the notes after them.", "definitions": "The electron barrier is the sheet's conduction edge less the Fermi level, and the hole barrier the Fermi level less its valence edge. The spacing is between the two facing planes of atoms. The work of separation parts the two without letting either relax.", "free_sheet": {"structure": "matlockite type", "lattice_A": [3.898, 3.898], "ionisation_energy_eV": 7.879, "electron_affinity_eV": 4.886}, "values": {"electron_barrier_eV": -0.291, "hole_barrier_eV": 3.285, "work_function_of_slab_underside_eV": 5.312, "vacuum_level_change_on_adding_sheet_eV": -0.68, "rigid_work_of_separation_J_per_m2": 0.649, "spacing_between_outer_planes_A": 2.528}, "cells": [{"contact_thickness": "4 planes", "contact_strains": [0.0127, 0.0024], "area_A2": 106.39, "weight": 0.5, "values": {"electron_barrier_eV": -0.268, "hole_barrier_eV": 3.262, "work_function_of_slab_underside_eV": 5.332, "vacuum_level_change_on_adding_sheet_eV": -0.676, "rigid_work_of_separation_J_per_m2": 0.634, "spacing_between_outer_planes_A": 2.543}, "largest_force_eV_per_A": 0.012, "structure_from_learned_potential": {"cell_A": [[3.898, 3.898, 0.0], [-15.594, 11.695, 0.0], [0.0, 0.0, 29.093]], "symbols": ["Bi", "Br", "Bi", "O", "O", "Br", "Bi", "Br", "Bi", "O", "O", "Br", "Bi", "Br", "Bi", "O", "O", "Br", "Bi", "Br", "Bi", "O", "O", "Br", "Bi", "Br", "Bi", "O", "O", "Br", "Bi", "Br", "Bi", "O", "O", "Br", "Bi", "Br", "Bi", "O", "O", "Br", "Pd", "Pd", "Pd", "Pd", "Pd", "Pd", "Pd", "Pd", "Pd", "Pd", "Pd", "Pd", "Pd", "Pd", "Pd", "Pd", "Pd", "Pd", "Pd", "Pd", "Pd", "Pd", "Pd", "Pd", "Pd", "Pd", "Pd", "Pd", "Pd", "Pd", "Pd", "Pd", "Pd", "Pd", "Pd", "Pd", "Pd", "Pd", "Pd", "Pd", "Pd", "Pd", "Pd", "Pd", "Pd", "Pd", "Pd", "Pd", "Pd", "Pd", "Pd", "Pd", "Pd", "Pd", "Pd", "Pd", "Pd", "Pd", "Pd", "Pd", "Pd", "Pd", "Pd", "Pd"], "positions_A": [[-13.531, 13.257, 20.492], [-11.578, 15.202, 22.092], [-11.583, 15.206, 17.992], [-13.53, 15.206, 19.221], [-11.581, 13.255, 19.219], [-13.541, 13.27, 16.341], [-9.631, 9.358, 20.491], [-7.68, 11.304, 22.09], [-7.684, 11.308, 17.99], [-9.629, 11.307, 19.217], [-7.681, 9.358, 19.214], [-9.641, 9.377, 16.301], [-9.633, 13.26, 20.491], [-7.68, 15.202, 22.091], [-7.682, 15.206, 17.988], [-9.631, 15.205, 19.22], [-7.681, 13.254, 19.217], [-9.655, 13.265, 16.3], [-5.729, 5.457, 20.491], [-3.784, 7.408, 22.091], [-3.783, 7.408, 17.988], [-5.733, 7.408, 19.217], [-3.783, 5.459, 19.22], [-5.722, 5.436, 16.286], [-5.732, 9.358, 20.49], [-3.783, 11.306, 22.09], [-3.782, 11.305, 17.989], [-5.731, 11.306, 19.215], [-3.782, 9.358, 19.216], [-5.707, 9.338, 16.305], [-1.833, 1.562, 20.494], [0.116, 3.508, 22.093], [0.115, 3.51, 17.99], [-1.833, 3.508, 19.222], [0.114, 1.561, 19.221], [-1.848, 1.557, 16.276], [-1.833, 5.458, 20.492], [0.115, 7.408, 22.092], [0.117, 7.405, 17.992], [-1.834, 7.407, 19.22], [0.117, 5.457, 19.22], [-1.821, 5.447, 16.341], [0.004, 0.005, 13.725], [1.949, 1.958, 13.738], [-0.73, 2.69, 13.727], [-3.423, 3.43, 13.724], [1.22, 4.638, 13.743], [-1.466, 5.374, 13.736], [-4.147, 6.113, 13.719], [-6.847, 6.847, 13.72], [-9.518, 7.563, 13.713], [-2.205, 8.057, 13.731], [-4.888, 8.787, 13.74], [-7.566, 9.522, 13.711], [-10.247, 10.245, 13.745], [-12.914, 10.974, 13.717], [-8.287, 12.188, 13.718], [-10.961, 12.924, 13.729], [-12.102, 14.051, 11.471], [-14.051, 12.102, 11.471], [-1.137, 1.137, 11.471], [0.081, 5.766, 11.471], [0.812, 3.086, 11.471], [-1.868, 3.817, 11.471], [-4.548, 4.548, 11.471], [-3.33, 9.178, 11.471], [-6.01, 9.909, 11.471], [-2.599, 6.497, 11.471], [-5.279, 7.228, 11.471], [-7.959, 7.959, 11.471], [-10.64, 8.69, 11.471], [-9.421, 13.32, 11.471], [-8.69, 10.64, 11.471], [-11.37, 11.37, 11.471], [-12.508, 12.508, 9.253], [-10.558, 14.457, 9.253], [2.355, 3.492, 9.253], [-0.325, 4.223, 9.253], [0.406, 1.543, 9.253], [-2.274, 2.274, 9.253], [-1.056, 6.904, 9.253], [-3.736, 7.634, 9.253], [-6.416, 8.366, 9.253], [-3.005, 4.954, 9.253], [-5.685, 5.685, 9.253], [-8.366, 6.416, 9.253], [-7.147, 11.046, 9.253], [-9.827, 11.777, 9.253], [-9.096, 9.096, 9.253], [-11.777, 9.827, 9.253], [-12.914, 10.964, 7.0], [-10.964, 12.914, 7.0], [1.949, 1.949, 7.0], [-0.731, 2.68, 7.0], [0.0, 0.0, 7.0], [1.218, 4.629, 7.0], [-1.462, 5.36, 7.0], [-4.142, 6.091, 7.0], [-6.822, 6.822, 7.0], [-3.411, 3.411, 7.0], [-2.193, 8.041, 7.0], [-4.873, 8.772, 7.0], [-7.553, 9.502, 7.0], [-10.234, 10.234, 7.0], [-9.502, 7.553, 7.0], [-8.284, 12.183, 7.0]]}, "structure_after_dft": {"cell_A": [[3.898, 3.898, 0.0], [-15.594, 11.695, 0.0], [0.0, 0.0, 29.093]], "symbols": ["Bi", "Br", "Bi", "O", "O", "Br", "Bi", "Br", "Bi", "O", "O", "Br", "Bi", "Br", "Bi", "O", "O", "Br", "Bi", "Br", "Bi", "O", "O", "Br", "Bi", "Br", "Bi", "O", "O", "Br", "Bi", "Br", "Bi", "O", "O", "Br", "Bi", "Br", "Bi", "O", "O", "Br", "Pd", "Pd", "Pd", "Pd", "Pd", "Pd", "Pd", "Pd", "Pd", "Pd", "Pd", "Pd", "Pd", "Pd", "Pd", "Pd", "Pd", "Pd", "Pd", "Pd", "Pd", "Pd", "Pd", "Pd", "Pd", "Pd", "Pd", "Pd", "Pd", "Pd", "Pd", "Pd", "Pd", "Pd", "Pd", "Pd", "Pd", "Pd", "Pd", "Pd", "Pd", "Pd", "Pd", "Pd", "Pd", "Pd", "Pd", "Pd", "Pd", "Pd", "Pd", "Pd", "Pd", "Pd", "Pd", "Pd", "Pd", "Pd", "Pd", "Pd", "Pd", "Pd", "Pd", "Pd"], "positions_A": [[-13.528, 13.255, 20.422], [-11.572, 15.199, 22.011], [-11.584, 15.209, 17.913], [-13.529, 15.207, 19.172], [-11.579, 13.256, 19.158], [-13.538, 13.275, 16.343], [-9.625, 9.354, 20.394], [-7.674, 11.301, 21.984], [-7.689, 11.316, 17.887], [-9.629, 11.308, 19.142], [-7.68, 9.359, 19.127], [-9.639, 9.372, 16.285], [-9.629, 13.258, 20.409], [-7.671, 15.196, 21.996], [-7.68, 15.21, 17.903], [-9.627, 15.207, 19.159], [-7.68, 13.254, 19.143], [-9.652, 13.27, 16.296], [-5.729, 5.46, 20.402], [-3.791, 7.417, 21.991], [-3.778, 7.409, 17.897], [-5.733, 7.407, 19.137], [-3.782, 5.462, 19.151], [-5.718, 5.438, 16.274], [-5.734, 9.36, 20.39], [-3.785, 11.31, 21.981], [-3.776, 11.301, 17.885], [-5.728, 11.308, 19.128], [-3.78, 9.358, 19.136], [-5.718, 9.347, 16.289], [-1.832, 1.564, 20.427], [0.114, 3.512, 22.015], [0.12, 3.512, 17.923], [-1.833, 3.51, 19.169], [0.116, 1.562, 19.173], [-1.837, 1.557, 16.309], [-1.836, 5.461, 20.417], [0.108, 7.418, 22.006], [0.121, 7.402, 17.907], [-1.834, 7.409, 19.15], [0.118, 5.46, 19.168], [-1.813, 5.448, 16.34], [0.002, -0.004, 13.752], [1.947, 1.947, 13.774], [-0.728, 2.681, 13.763], [-3.418, 3.418, 13.751], [1.222, 4.63, 13.773], [-1.462, 5.359, 13.772], [-4.143, 6.1, 13.754], [-6.84, 6.842, 13.758], [-9.509, 7.561, 13.751], [-2.195, 8.042, 13.766], [-4.874, 8.778, 13.777], [-7.559, 9.518, 13.75], [-10.248, 10.247, 13.779], [-12.916, 10.967, 13.754], [-8.283, 12.182, 13.758], [-10.966, 12.921, 13.764], [-12.102, 14.051, 11.514], [-14.051, 12.102, 11.514], [-1.137, 1.137, 11.514], [0.081, 5.766, 11.514], [0.812, 3.086, 11.514], [-1.868, 3.817, 11.514], [-4.548, 4.548, 11.514], [-3.33, 9.178, 11.514], [-6.01, 9.909, 11.514], [-2.599, 6.497, 11.514], [-5.279, 7.228, 11.514], [-7.959, 7.959, 11.514], [-10.64, 8.69, 11.514], [-9.421, 13.32, 11.514], [-8.69, 10.64, 11.514], [-11.37, 11.37, 11.514], [-12.508, 12.508, 9.298], [-10.558, 14.457, 9.298], [2.355, 3.492, 9.298], [-0.325, 4.223, 9.298], [0.406, 1.543, 9.298], [-2.274, 2.274, 9.298], [-1.056, 6.904, 9.298], [-3.736, 7.634, 9.298], [-6.416, 8.366, 9.298], [-3.005, 4.954, 9.298], [-5.685, 5.685, 9.298], [-8.366, 6.416, 9.298], [-7.147, 11.046, 9.298], [-9.827, 11.777, 9.298], [-9.096, 9.096, 9.298], [-11.777, 9.827, 9.298], [-12.914, 10.964, 7.053], [-10.964, 12.914, 7.053], [1.949, 1.949, 7.053], [-0.731, 2.68, 7.053], [0.0, 0.0, 7.053], [1.218, 4.629, 7.053], [-1.462, 5.36, 7.053], [-4.142, 6.091, 7.053], [-6.822, 6.822, 7.053], [-3.411, 3.411, 7.053], [-2.193, 8.041, 7.053], [-4.873, 8.772, 7.053], [-7.553, 9.502, 7.053], [-10.234, 10.234, 7.053], [-9.502, 7.553, 7.053], [-8.284, 12.183, 7.053]]}}, {"contact_thickness": "5 planes", "contact_strains": [0.0127, 0.0024], "area_A2": 106.39, "weight": 0.5, "values": {"electron_barrier_eV": -0.315, "hole_barrier_eV": 3.308, "work_function_of_slab_underside_eV": 5.292, "vacuum_level_change_on_adding_sheet_eV": -0.683, "rigid_work_of_separation_J_per_m2": 0.663, "spacing_between_outer_planes_A": 2.513}, "largest_force_eV_per_A": 0.007, "structure_from_learned_potential": {"cell_A": [[3.898, 3.898, 0.0], [-15.594, 11.695, 0.0], [0.0, 0.0, 31.33]], "symbols": ["Bi", "Br", "Bi", "O", "O", "Br", "Bi", "Br", "Bi", "O", "O", "Br", "Bi", "Br", "Bi", "O", "O", "Br", "Bi", "Br", "Bi", "O", "O", "Br", "Bi", "Br", "Bi", "O", "O", "Br", "Bi", "Br", "Bi", "O", "O", "Br", "Bi", "Br", "Bi", "O", "O", "Br", "Pd", "Pd", "Pd", "Pd", "Pd", "Pd", "Pd", "Pd", "Pd", "Pd", "Pd", "Pd", "Pd", "Pd", "Pd", "Pd", "Pd", "Pd", "Pd", "Pd", "Pd", "Pd", "Pd", "Pd", "Pd", "Pd", "Pd", "Pd", "Pd", "Pd", "Pd", "Pd", "Pd", "Pd", "Pd", "Pd", "Pd", "Pd", "Pd", "Pd", "Pd", "Pd", "Pd", "Pd", "Pd", "Pd", "Pd", "Pd", "Pd", "Pd", "Pd", "Pd", "Pd", "Pd", "Pd", "Pd", "Pd", "Pd", "Pd", "Pd", "Pd", "Pd", "Pd", "Pd", "Pd", "Pd", "Pd", "Pd", "Pd", "Pd", "Pd", "Pd", "Pd", "Pd", "Pd", "Pd", "Pd", "Pd", "Pd", "Pd"], "positions_A": [[-15.278, 18.578, 22.727], [-13.325, 20.525, 24.329], [-13.33, 20.526, 20.225], [-15.276, 20.528, 21.457], [-13.327, 18.577, 21.455], [-15.278, 18.593, 18.576], [-11.38, 14.682, 22.729], [-9.426, 16.626, 24.327], [-9.432, 16.629, 20.23], [-11.376, 16.63, 21.453], [-9.429, 14.68, 21.452], [-11.388, 14.706, 18.541], [-11.38, 18.584, 22.727], [-9.426, 20.524, 24.328], [-9.427, 20.529, 20.223], [-11.377, 20.527, 21.456], [-9.427, 18.577, 21.454], [-11.411, 18.586, 18.54], [-7.474, 10.779, 22.728], [-5.531, 12.731, 24.327], [-5.529, 12.731, 20.226], [-7.479, 12.731, 21.453], [-5.53, 10.782, 21.454], [-7.466, 10.756, 18.526], [-7.478, 14.681, 22.728], [-5.529, 16.628, 24.326], [-5.529, 16.628, 20.228], [-7.476, 16.628, 21.453], [-5.528, 14.679, 21.452], [-7.463, 14.668, 18.534], [-3.577, 6.884, 22.728], [-1.632, 8.831, 24.33], [-1.63, 8.834, 20.224], [-3.58, 8.832, 21.456], [-1.632, 6.883, 21.457], [-3.585, 6.868, 18.53], [-3.579, 10.778, 22.728], [-1.632, 12.731, 24.328], [-1.632, 12.727, 20.225], [-3.579, 12.729, 21.454], [-1.63, 10.781, 21.455], [-3.55, 10.768, 18.562], [-0.015, 0.006, 15.99], [1.946, 1.952, 15.967], [-0.727, 2.69, 15.987], [-3.415, 3.419, 15.985], [1.217, 4.638, 15.967], [-1.465, 5.366, 15.976], [-4.147, 6.104, 15.99], [-6.837, 6.835, 15.985], [-9.517, 7.578, 15.96], [-2.197, 8.053, 15.971], [-4.895, 8.789, 15.973], [-7.572, 9.521, 15.985], [-10.251, 10.248, 15.979], [-12.926, 10.987, 15.965], [-8.312, 12.205, 15.968], [-10.975, 12.925, 15.955], [-12.102, 14.051, 13.713], [-14.051, 12.102, 13.713], [-1.137, 1.137, 13.713], [0.081, 5.766, 13.713], [0.812, 3.086, 13.713], [-1.868, 3.817, 13.713], [-4.548, 4.548, 13.713], [-3.33, 9.178, 13.713], [-6.01, 9.909, 13.713], [-2.599, 6.497, 13.713], [-5.279, 7.228, 13.713], [-7.959, 7.959, 13.713], [-10.64, 8.69, 13.713], [-9.421, 13.32, 13.713], [-8.69, 10.64, 13.713], [-11.37, 11.37, 13.713], [-12.508, 12.508, 11.485], [-10.558, 14.457, 11.485], [2.355, 3.492, 11.485], [-0.325, 4.223, 11.485], [0.406, 1.543, 11.485], [-2.274, 2.274, 11.485], [-1.056, 6.904, 11.485], [-3.736, 7.634, 11.485], [-6.416, 8.366, 11.485], [-3.005, 4.954, 11.485], [-5.685, 5.685, 11.485], [-8.366, 6.416, 11.485], [-7.147, 11.046, 11.485], [-9.827, 11.777, 11.485], [-9.096, 9.096, 11.485], [-11.777, 9.827, 11.485], [-12.914, 10.964, 9.255], [-10.964, 12.914, 9.255], [1.949, 1.949, 9.255], [-0.731, 2.68, 9.255], [0.0, 0.0, 9.255], [1.218, 4.629, 9.255], [-1.462, 5.36, 9.255], [-4.142, 6.091, 9.255], [-6.822, 6.822, 9.255], [-3.411, 3.411, 9.255], [-2.193, 8.041, 9.255], [-4.873, 8.772, 9.255], [-7.553, 9.502, 9.255], [-10.234, 10.234, 9.255], [-9.502, 7.553, 9.255], [-8.284, 12.183, 9.255], [-9.421, 13.32, 7.0], [-11.37, 11.37, 7.0], [-14.051, 12.102, 7.0], [-1.137, 1.137, 7.0], [-12.102, 14.051, 7.0], [0.812, 3.086, 7.0], [-1.868, 3.817, 7.0], [-4.548, 4.548, 7.0], [-3.33, 9.178, 7.0], [0.081, 5.766, 7.0], [-2.599, 6.497, 7.0], [-5.279, 7.228, 7.0], [-7.959, 7.959, 7.0], [-10.64, 8.69, 7.0], [-6.01, 9.909, 7.0], [-8.69, 10.64, 7.0]]}, "structure_after_dft": {"cell_A": [[3.898, 3.898, 0.0], [-15.594, 11.695, 0.0], [0.0, 0.0, 31.33]], "symbols": ["Bi", "Br", "Bi", "O", "O", "Br", "Bi", "Br", "Bi", "O", "O", "Br", "Bi", "Br", "Bi", "O", "O", "Br", "Bi", "Br", "Bi", "O", "O", "Br", "Bi", "Br", "Bi", "O", "O", "Br", "Bi", "Br", "Bi", "O", "O", "Br", "Bi", "Br", "Bi", "O", "O", "Br", "Pd", "Pd", "Pd", "Pd", "Pd", "Pd", "Pd", "Pd", "Pd", "Pd", "Pd", "Pd", "Pd", "Pd", "Pd", "Pd", "Pd", "Pd", "Pd", "Pd", "Pd", "Pd", "Pd", "Pd", "Pd", "Pd", "Pd", "Pd", "Pd", "Pd", "Pd", "Pd", "Pd", "Pd", "Pd", "Pd", "Pd", "Pd", "Pd", "Pd", "Pd", "Pd", "Pd", "Pd", "Pd", "Pd", "Pd", "Pd", "Pd", "Pd", "Pd", "Pd", "Pd", "Pd", "Pd", "Pd", "Pd", "Pd", "Pd", "Pd", "Pd", "Pd", "Pd", "Pd", "Pd", "Pd", "Pd", "Pd", "Pd", "Pd", "Pd", "Pd", "Pd", "Pd", "Pd", "Pd", "Pd", "Pd", "Pd", "Pd"], "positions_A": [[-15.274, 18.58, 22.637], [-13.318, 20.527, 24.225], [-13.327, 20.53, 20.128], [-15.273, 20.531, 21.382], [-13.324, 18.581, 21.375], [-15.274, 18.596, 18.557], [-11.372, 14.678, 22.608], [-9.416, 16.623, 24.196], [-9.434, 16.638, 20.102], [-11.375, 16.633, 21.358], [-9.425, 14.683, 21.338], [-11.388, 14.704, 18.508], [-11.372, 18.583, 22.626], [-9.418, 20.519, 24.212], [-9.425, 20.537, 20.121], [-11.372, 20.531, 21.376], [-9.426, 18.578, 21.359], [-11.402, 18.595, 18.512], [-7.472, 10.785, 22.604], [-5.534, 12.739, 24.193], [-5.522, 12.735, 20.099], [-7.478, 12.733, 21.338], [-5.526, 10.788, 21.351], [-7.463, 10.763, 18.476], [-7.477, 14.684, 22.598], [-5.526, 16.631, 24.188], [-5.524, 16.63, 20.094], [-7.472, 16.632, 21.339], [-5.525, 14.68, 21.339], [-7.476, 14.68, 18.483], [-3.575, 6.89, 22.635], [-1.635, 8.84, 24.223], [-1.621, 8.836, 20.131], [-3.578, 8.834, 21.373], [-1.628, 6.887, 21.383], [-3.575, 6.872, 18.52], [-3.58, 10.785, 22.62], [-1.637, 12.744, 24.209], [-1.623, 12.725, 20.112], [-3.577, 12.734, 21.35], [-1.626, 10.785, 21.372], [-3.55, 10.769, 18.537], [-0.014, 0.009, 16.013], [1.947, 1.95, 15.992], [-0.732, 2.69, 16.01], [-3.419, 3.408, 16.006], [1.216, 4.634, 15.994], [-1.469, 5.36, 15.992], [-4.144, 6.094, 16.012], [-6.831, 6.824, 16.006], [-9.514, 7.57, 15.99], [-2.198, 8.048, 15.998], [-4.893, 8.783, 15.991], [-7.563, 9.508, 16.005], [-10.239, 10.243, 16.006], [-12.923, 10.985, 15.999], [-8.309, 12.205, 16.0], [-10.971, 12.924, 15.99], [-12.102, 14.051, 13.753], [-14.051, 12.102, 13.753], [-1.137, 1.137, 13.753], [0.081, 5.766, 13.753], [0.812, 3.086, 13.753], [-1.868, 3.817, 13.753], [-4.548, 4.548, 13.753], [-3.33, 9.178, 13.753], [-6.01, 9.909, 13.753], [-2.599, 6.497, 13.753], [-5.279, 7.228, 13.753], [-7.959, 7.959, 13.753], [-10.64, 8.69, 13.753], [-9.421, 13.32, 13.753], [-8.69, 10.64, 13.753], [-11.37, 11.37, 13.753], [-12.508, 12.508, 11.535], [-10.558, 14.457, 11.535], [2.355, 3.492, 11.535], [-0.325, 4.223, 11.535], [0.406, 1.543, 11.535], [-2.274, 2.274, 11.535], [-1.056, 6.904, 11.535], [-3.736, 7.634, 11.535], [-6.416, 8.366, 11.535], [-3.005, 4.954, 11.535], [-5.685, 5.685, 11.535], [-8.366, 6.416, 11.535], [-7.147, 11.046, 11.535], [-9.827, 11.777, 11.535], [-9.096, 9.096, 11.535], [-11.777, 9.827, 11.535], [-12.914, 10.964, 9.316], [-10.964, 12.914, 9.316], [1.949, 1.949, 9.316], [-0.731, 2.68, 9.316], [0.0, 0.0, 9.316], [1.218, 4.629, 9.316], [-1.462, 5.36, 9.316], [-4.142, 6.091, 9.316], [-6.822, 6.822, 9.316], [-3.411, 3.411, 9.316], [-2.193, 8.041, 9.316], [-4.873, 8.772, 9.316], [-7.553, 9.502, 9.316], [-10.234, 10.234, 9.316], [-9.502, 7.553, 9.316], [-8.284, 12.183, 9.316], [-9.421, 13.32, 7.074], [-11.37, 11.37, 7.074], [-14.051, 12.102, 7.074], [-1.137, 1.137, 7.074], [-12.102, 14.051, 7.074], [0.812, 3.086, 7.074], [-1.868, 3.817, 7.074], [-4.548, 4.548, 7.074], [-3.33, 9.178, 7.074], [0.081, 5.766, 7.074], [-2.599, 6.497, 7.074], [-5.279, 7.228, 7.074], [-7.959, 7.959, 7.074], [-10.64, 8.69, 7.074], [-6.01, 9.909, 7.074], [-8.69, 10.64, 7.074]]}}], "notes_on_the_results": {"notes": ["in the slab's own method the sheet's conduction edge lies at −0.11 eV from the Fermi level, so with 0.1 eV of smearing electrons enter that band and hold the Fermi level there; the electron barrier uses HSE06's edge with its spin–orbit shift, which lies at −0.18 eV from that one", "a negative electron barrier means that there is none, and its size is overstated, by up to 0.18 eV, since in the slab's own method, which has no spin–orbit coupling, that band begins to fill so much later", "some of the sheet's atoms lie about a bond's length from the contact's, so mixed states may lie in its gap"]}, "run_times": ["starting structure from the learned potential PET-MAD, 2 runs (106 to 122 atoms): 37 to 43 s each on 16 vCPUs (AMD EPYC).", "r²SCAN+rVV10 relaxation in our DFT code, 2 runs (106 to 122 atoms): 452 to 692 s each on 60 vCPUs (AMD EPYC).", "r²SCAN+rVV10 single point in our DFT code, 2 runs (106 to 122 atoms): 210 to 230 s each on 60 vCPUs (AMD EPYC).", "r²SCAN+rVV10 single points on the whole and its two parts in our DFT code, 2 runs (106 to 122 atoms): 203 to 302 s each on 60 vCPUs (AMD EPYC).", "HSE06 run on the free sheet of BiOBr for its spin–orbit shifts, without the coupling, started from r²SCAN, in our DFT code (6 atoms): 557 s on 16 vCPUs (Intel Xeon).", "HSE06 run on the free sheet of BiOBr for its spin–orbit shifts, with the coupling, started from r²SCAN, in our DFT code (6 atoms): 3,389 s on 16 vCPUs (Intel Xeon)."]}